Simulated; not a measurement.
{"formula": "BaSr3Zr4O12", "space_group": "Pm", "property": "band gap under pressure", "method": {"name": "r²SCAN, from cells of slightly less and more volume with the shape and atoms relaxed, at 0 K", "program": "dft", "known_error": "In our tests of r²SCAN on nine mostly stiff crystals without moments, the gap's dE/d ln V was on average 1.0 eV from the measured one and its dE/dP 7 meV per GPa, though a soft crystal's error per GPa can be many times that."}, "notes": ["The remaining notes are on the crystal's structure and ground state.", "The gap in r²SCAN is typically 20 to 30% too narrow, by our tests."], "values": {"gap_slope_with_pressure_meV_per_GPa": 19.2, "gap_slope_with_log_volume_eV": -3.03, "least_direct_gap_slope_with_log_volume_eV": null, "hydrostatic_bulk_modulus_GPa": 158}, "structure": {"cell": {"a": 5.845, "b": 8.259, "c": 5.862, "beta": 90.18}, "sites": [["Ba", "1a", 0.0002, 0, 0.0014], ["Sr", "1a", 0.4896, 0, 0.4873], ["Sr", "1b", 0.4981, 0.5, 0.5337], ["Sr", "1b", 0.9905, 0.5, 0.0411], ["Zr", "2c", 0.4952, 0.2531, 0.0117], ["Zr", "2c", 0.9963, 0.2524, 0.5154], ["O", "1a", 0.5437, 0, 0.0366], ["O", "1a", 0.9279, 0, 0.5099], ["O", "1b", 0.064, 0.5, 0.5087], ["O", "1b", 0.4231, 0.5, 0.9853], ["O", "2c", 0.2226, 0.2294, 0.2386], ["O", "2c", 0.2803, 0.2126, 0.7285], ["O", "2c", 0.7212, 0.2909, 0.2878], ["O", "2c", 0.7764, 0.2862, 0.7926]], "relaxed_in": "r²SCAN", "starting_structure": "a calculated one from the Materials Project"}, "ground_state": {"method": "r²SCAN", "program": "dft", "energy_above_hull_meV_per_atom": 9, "band_gap_eV": 4.12, "magnetic_order": "none"}, "notes_on_the_results": {"notes": ["With 2% less and more volume (steps of 0.02 in ln V), and the shape and atoms relaxed, the pressure changes by +3.30 and −3.03 GPa, which is a bulk modulus of 158 GPa. Each 1% of volume changes a by 0.32%, b by 0.34% and c by 0.35%, and the angles too.", "The r²SCAN gap changes by +60 meV when squeezed and by −62 meV when stretched, so dE/d ln V is −3.03 eV and dE/dP is 19.2 meV per GPa.", "The least direct gap is given no slope, since the cell folds the bands of a smaller one."]}, "run_times": {"this_property": ["r²SCAN relaxation in a fixed cell, 9 runs (20 atoms, 150 k-points): from 31 s (3 steps) to 51 s (5 steps) on 16 vCPUs (AMD EPYC), summing to 6.3 min.", "r²SCAN single point with band energies, 3 runs (20 atoms, 36 k-points, bands at 60 k-points): 17 to 19 s each on 16 vCPUs (AMD EPYC), summing to 53 s.", "Together these used 1.9 vCPU-hours."]}}